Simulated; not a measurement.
{"formula": "Ba2In2As2P", "space_group": "C2/m", "property": "electric field gradients and quadrupole couplings", "method": {"name": "r²SCAN+rVV10", "program": "dft", "known_error": "In our tests on 74 crystals, 83 quadrupole couplings of various elements lay typically 10% from the measured ones, and within 25% four times in five, though small ones can be far off."}, "notes": ["The gradients are for atoms at rest. Vzz is the tensor's principal value of largest size. A coupling is the size of eQVzz/h, for the isotope's tabulated quadrupole moment Q (Stone, IAEA, INDC(NDS)-0833, 2021).", "Spin–orbit coupling is left out, which can move the gradients at and beside In. In our tests it moved some heavy elements' by next to nothing, and Bi's in Bi₂Se₃ by over half."], "caution": "Some of these results are doubtful; see the notes after them.", "values": {"sites": {"Ba": {"Vzz_1e21_V_per_m2": -5.97, "asymmetry": 0.28, "isotope": "137Ba", "quadrupole_coupling_size_MHz": 34.1, "highest_NQR_line_MHz": 17.3}, "In": {"Vzz_1e21_V_per_m2": -5.11, "asymmetry": 0.47, "isotope": "115In", "quadrupole_coupling_size_MHz": 95.4, "highest_NQR_line_MHz": 15.6}, "As": {"Vzz_1e21_V_per_m2": -16.8, "asymmetry": 0.26, "Vzz_axis": "at 80° to its shortest bond (to In)", "isotope": "75As", "quadrupole_coupling_size_MHz": 126, "highest_NQR_line_MHz": 63.8}, "P": {"Vzz_1e21_V_per_m2": 9.38, "asymmetry": 0.52}}}, "structure": {"cell": {"a": 15.055, "b": 4.392, "c": 6.699, "beta": 104.55}, "sites": [["Ba", "4i", 0.3492, 0, 0.8021], ["In", "4i", 0.0744, 0, 0.6931], ["As", "4i", 0.324, 0, 0.2901], ["P", "2a", 0, 0, 0]], "relaxed_in": "r²SCAN+rVV10", "starting_structure": "a calculated one from the Alexandria database"}, "ground_state": {"method": "r²SCAN+rVV10", "program": "dft", "energy_above_hull_meV_per_atom": 70, "magnetic_order": "none"}, "notes_on_the_results": {"notes": ["By Löwdin's projections, As's p orbital along the axis of Vzz holds 1.44 electrons, and the two across it 1.19 each on average. These counts move charge from anions to cations, so they compare only between sites with like neighbours, and to about 0.03 electron. In our tests such counts followed large changes of a gradient, but not always those of about 10%.", "At Ba, In and P, a coarser mesh of k-points may change the gradient by up to a quarter, or by 0.04 × 10²¹ V/m² where it is small."]}, "run_times": {"this_property": ["r²SCAN+rVV10 single point with electric field gradients, 2 runs (7 atoms): 21 s (960 k-points) and 25 s (1,920 k-points) on 16 vCPUs (AMD EPYC).", "r²SCAN+rVV10 single point (7 atoms, 432 k-points): 15 s on 16 vCPUs (AMD EPYC).", "Together these used 16 vCPU-minutes."]}}